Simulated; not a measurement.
{"formula": "CuFeCr2O7", "space_group": "P1", "property": "magnetic ground state among collinear orders", "method": {"name": "r²SCAN+U (U = 3 eV on Cu, 2.5 eV on Fe and 1 eV on Cr)", "program": "dft", "known_error": "On oxides and halides with a U in our tests, it told rightly whether a magnet has a net moment or is an antiferromagnet in 158 of 184, missed measured ordered moments by 0.3 μB on average, and gave an order to 10 of 11 that really have none. Its competing phases and elements may have used any of our builds. Put on one zero, their energies agreed within 0.13 meV per atom in nine of ten, but about one magnetic run in fifty ended in another state."}, "notes": ["The moments are spins alone, and a site's is that within a sphere whose radius is about 0.4 of its atom's shortest bond.", "A label such as Cr1 counts that element's sites, in the structure's order.", "In our tests on ten oxides and oxychlorides of divalent Cu, the gap in r²SCAN with a U missed measured ones by 0.4 eV on average, and was from 1.0 too narrow to 0.4 too wide.", "Where Cu is beyond divalent, the gap and the moments can be false: r²SCAN with a U gave both to LaCuO₃, whose films are paramagnetic metals (Wang et al., arXiv:2504.07369, 2025)."], "caution": "Some of these results are doubtful; see the notes after them.", "structure": {"cell": {"a": 4.988, "b": 5.245, "c": 5.285, "alpha": 105.17, "beta": 98.37, "gamma": 99.33}, "sites": [["Cu", "1a", 0, 0, 0], ["Fe", "1a", 0.0999, 0.5934, 0.3598], ["Cr", "1a", 0.4987, 0.4516, 0.8897], ["Cr", "1a", 0.7003, -0.0166, 0.4333], ["O", "1a", 0.2482, 0.3414, 0.0482], ["O", "1a", 0.3588, 0.585, 0.6672], ["O", "1a", 0.3493, 0.8724, 0.2856], ["O", "1a", 0.6387, 0.191, 0.7609], ["O", "1a", 0.787, 0.6969, 0.1069], ["O", "1a", 0.8799, 0.2259, 0.3157], ["O", "1a", 0.9189, 0.829, 0.6146]], "relaxed_in": "r²SCAN+U (U = 3 eV on Cu, 2.5 eV on Fe and 1 eV on Cr)", "starting_structure": "a calculated one from the Open Quantum Materials Database"}, "values": {"magnetic_order": "ferrimagnetic", "kind_of_order_is_decided_in_this_method": true, "net_moment_μB_per_formula_unit": 3.0, "magnetisation_T": 0.27, "site_moments_μB": {"Cu": 0.66, "Fe": 3.89, "Cr1": -0.77, "Cr2": -1.43, "O1": 0.12, "O2": 0.09, "O3": 0.12, "O4": 0.07, "O5": 0.11, "O6": 0.15, "O7": 0.19}, "list_of_orders": [{"order": "the ground state's order (spins opposed in all of the Cr2–Cu pairs at 2.92 Å, all of the Cr2–Fe pairs at 3.07 Å, none of the Cu–Fe pairs at 3.11 Å, all of the Cr1–Cu pairs at 3.37 Å, all of the Cr1–Fe pairs at 3.51 Å and all of the Cr2–Fe pairs at 3.63 Å)", "energy_meV_per_magnetic_atom": -92}, {"order": "spins opposed in all of the Cr2–Cu pairs at 2.92 Å, none of the Cr2–Fe pairs at 3.07 Å, none of the Cu–Fe pairs at 3.11 Å, all of the Cr1–Cu pairs at 3.37 Å, all of the Cr1–Fe pairs at 3.51 Å and all of the Cr2–Fe pairs at 3.63 Å", "energy_meV_per_magnetic_atom": -76}, {"order": "spins opposed in all of the Cr2–Cu pairs at 2.92 Å, all of the Cr2–Fe pairs at 3.07 Å, all of the Cu–Fe pairs at 3.11 Å, all of the Cr1–Cu pairs at 3.37 Å, all of the Cr1–Fe pairs at 3.51 Å and none of the Cr2–Fe pairs at 3.63 Å", "energy_meV_per_magnetic_atom": -68}, {"order": "Cu opposed to Fe and Cr (spins opposed in all of the Cr2–Cu pairs at 2.92 Å, none of the Cr2–Fe pairs at 3.07 Å, all of the Cu–Fe pairs at 3.11 Å, all of the Cr1–Cu pairs at 3.37 Å, none of the Cr1–Fe pairs at 3.51 Å and none of the Cr2–Fe pairs at 3.63 Å)", "energy_meV_per_magnetic_atom": -59}, {"order": "Cu and Cr opposed to Fe (spins opposed in none of the Cr2–Cu pairs at 2.92 Å, all of the Cr2–Fe pairs at 3.07 Å, all of the Cu–Fe pairs at 3.11 Å, none of the Cr1–Cu pairs at 3.37 Å, all of the Cr1–Fe pairs at 3.51 Å and all of the Cr2–Fe pairs at 3.63 Å)", "energy_meV_per_magnetic_atom": -56}, {"order": "parallel spins", "energy_meV_per_magnetic_atom": 0}]}, "ground_state": {"method": "r²SCAN+U", "program": "dft", "energy_above_hull_meV_per_atom": 91}, "notes_on_the_results": {"notes": ["By their coarse meshes of k-points, the list's energies can be several meV off.", "The crystal's relaxation moved far from the starting structure.", "Spins are opposed in all of the Cr2–Cu pairs at 2.92 Å and in all of the Cr2–Fe pairs at 3.07 Å. The pairs that O bridges at over 140° are Cr–O–Cr at 3.36 Å (142°), all parallel; and Cr–O–Fe at 3.51 Å (156°) and 3.63 Å (153°), all opposed.", "This is the lowest state found from 87 collinear starts. The list's distances and energies, per Cu or Fe or Cr atom, are from rougher runs with fewer k-points, on one structure close to the final one. With the two compared states relaxed and with the full k-points, this state lies 85 meV per Cu or Fe or Cr atom below parallel spins. The list leaves out further states, from −66 up.", "The electrons with a U may settle in several states, and this is the lowest that a search found in this cell."]}}